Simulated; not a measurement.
{"formula": "K5PdAuO2", "space_group": "P4/mmm", "property": "orbital make-up of the electronic states", "method": {"name": "r²SCAN+rVV10, with Löwdin's projections of the states", "program": "our DFT code", "known_error": "In our tests on 61 crystals, our DFT code and VASP agreed within 0.05 eV on a centre and 1 point on a share nine times in ten, but another choice of orbitals often changes a share by 10 to 60% of itself, and typically moves a centre by 0.1 eV, or by 0.3 for an early metal's d and 0.7 for a metal's p."}, "notes": ["Our DFT code projects the states on free atoms' orbitals, made orthogonal by Löwdin's method, and our own script averages over energy, so counts and shares are approximate.", "A shell's centre is the mean energy of the middle 80% of its filled states, over all its element's atoms, and its marks are the means around their 10% and 90% points. Its count includes its share of the bonds, so a formally empty shell has one too.", "What a shell has below the lowest energy that is counted, as in the 2s bands of N, O and F, is left out, so its count can be short.", "Energies are from the valence-band top, and states are counted down to −12 eV, or −17 for K 3p. A shell may have gaps between its marks, so its centre is a mean and needn't be a level. Weight in a distant band can pull a mark far out, and the centre too.", "The shares of the highest filled and the lowest empty state are means over any states that are degenerate with them. Those within 0.3 eV can differ, since a flatter band nearby can outweigh that state.", "These states are calculated without spin–orbit coupling, which would split Au 5d.", "The remaining notes are on the crystal's structure and ground state.", "The ground state's two gaps alone don't show whether spin–orbit coupling has inverted the bands."], "caution": "Some of these results are doubtful; see the notes after them.", "values": {"filled_shells": {"K 3p": {"electrons_per_atom": 5.9, "centre_eV": -14.57, "lower_mark_eV": -14.8, "upper_mark_eV": -14.1}, "Pd 4d": {"electrons_per_atom": 9.2, "centre_eV": -1.55, "lower_mark_eV": -3.3, "upper_mark_eV": -0.1}, "Au 5d": {"electrons_per_atom": 9.9, "centre_eV": -4.14, "lower_mark_eV": -4.2, "upper_mark_eV": -4.1}, "O 2p": {"electrons_per_atom": 5.2, "centre_eV": -2.12, "lower_mark_eV": -3.6, "upper_mark_eV": -0.2}}, "shares_within_0.3_eV_of_the_valence_band_top_percent": {"Pd 4d": 51, "O 2p": 42, "the rest": 7}, "shares_within_0.3_eV_of_the_conduction_band_bottom_percent": {"O 2p": 3, "Pd 4d": 3, "the rest": 94}, "shares_of_the_highest_filled_state_percent": {"O 2p": 50, "Pd 4d": 47, "the rest": 4}, "shares_of_the_lowest_empty_state_percent": {"Pd 4d": 4, "the rest": 96}}, "structure": {"cell": {"a": 5.229, "c": 9.108}, "sites": [["K", "1a", 0, 0, 0], ["K", "4i", 0, 0.5, 0.2873], ["Pd", "1b", 0, 0, 0.5], ["Au", "1c", 0.5, 0.5, 0], ["O", "2g", 0, 0, 0.275]], "relaxed_in": "r²SCAN+rVV10", "starting_structure": "a calculated one from the Alexandria database"}, "ground_state": {"method": "r²SCAN+rVV10", "program": "our DFT code", "energy_above_hull_meV_per_atom": 95, "magnetic_order": "none"}, "notes_on_the_results": {"notes": ["The highest energy at which K 3p holds most of the states is −13.86 eV, and the next band begins 9.55 eV above that.", "The rest of the states lies in shells that aren't named, such as most elements' outer s, or in no orbital, as between the atoms. At the conduction-band bottom it is so large that the named shells are a poor description. Most metals' empty p shells aren't projected on, so their neighbours' counts and shares take in part of that weight.", "The remaining notes are on the crystal's structure and ground state.", "In r²SCAN+rVV10, a gap as narrow as this crystal's is often half the real one, or less."]}, "run_times": {"this_property": ["Our DFT code, r²SCAN+rVV10 single point with density of states (9 atoms, 144 k-points, 726-point k-mesh for the density of states): 16 s on 16 vCPUs (Intel Xeon)."]}}